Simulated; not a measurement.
{"formula": "Mg2Ru2Ge", "space_group": "P4/mbm", "property": "plasma frequency and Fermi velocity", "method": {"name": "r²SCAN", "program": "The DFT code and BoltzTraP2 26.3.1", "known_error": "In our tests on 28 metals, its plasma frequencies missed the measured ones by 13% in the median and were mostly too high, most of all in the magnets Fe and FeSn, at 1.7 and 2.6 times the measured."}, "notes": ["BoltzTraP2 interpolated the bands from 792 irreducible k-points. The sums over the Fermi surface are at 300 K, without spin–orbit coupling. The plasma frequency is Drude's, unscreened. All electrons are taken to have one mean free path λ, which isn't calculated. Correlations that make electrons heavier are left out.", "These are the figures of the magnetic order that is given, and can change much with that order."], "caution": "The crystal's structure or ground state is in some doubt; see the notes after the results.", "structure": {"cell": {"a": 6.235, "c": 4.278}, "sites": [["Mg", "4g", 0.1654, 0.6654, 0], ["Ru", "4h", 0.3595, 0.8595, 0.5], ["Ge", "2b", 0, 0, 0.5]], "relaxed_in": "r²SCAN", "starting_structure": "a calculated one from the Open Quantum Materials Database"}, "values": {"plasma_frequency_eV": 3.45, "rms_fermi_velocity_1e5_m_per_s": 4.25, "resistivity_times_mean_free_path_1e-16_ohm_m2": 19.5, "lowest_plasma_frequency_eV": 3.0, "highest_plasma_frequency_eV": 4.2, "resistivity_times_mean_free_path_along_best_axis_1e-16_ohm_m2": 16.0, "resistivity_times_mean_free_path_along_worst_axis_1e-16_ohm_m2": 21.9, "spin_polarisation_of_current_percent": -15}, "ground_state": {"method": "r²SCAN", "program": "dft", "energy_above_hull_meV_per_atom": 27, "magnetic_order": "ferromagnetic", "kind_of_order_is_decided_in_this_method": false}, "notes_on_the_results": {"notes": ["The plasma frequency is 3.00 eV in the ab plane and 4.20 along c, with a root mean square of 3.45.", "The resistivity times λ is 21.9 × 10⁻¹⁶ Ω m² in the ab plane and 16.0 along c, with a harmonic mean of 19.5.", "The mean plasma frequency is 2.25 eV for the majority spin and 2.61 eV for the minority spin, which add in squares. In these sums the two spins have 0.12 and 0.30 states per eV and atom, with root-mean-square velocities of 5.19 and 3.81 × 10⁵ m/s. With one relaxation time, the current's spin polarisation is 15%, in favour of the minority spin.", "The remaining notes are on the crystal's structure and ground state.", "The magnetic order is undecided, since the lowest states are too close to rank with confidence. DFT often gives a metal weak moments that the real one lacks, so this one's may not be real."]}, "run_times": {"this_property": ["r²SCAN single point with band energies, 8 runs (10 atoms, 512 k-points, spin-polarised): from 14 s (bands at 58 k-points) to 29 s (bands at 320 k-points) on 16 vCPUs (AMD EPYC), summing to 3.0 min.", "BoltzTraP2, band interpolation and Boltzmann transport, 4 runs (10 atoms, 16 bands): from 5 s (58 irreducible k-points) to 10 s (792 irreducible k-points) on 4 vCPUs (AMD EPYC), summing to 28 s.", "Together these used 50 vCPU-minutes."]}}